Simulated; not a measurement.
{"formula": "La8CoNiRu2", "space_group": "P2/m", "property": "relaxed structure and formation energy", "method": {"name": "r²SCAN", "program": "dft", "known_error": "On alloys and other crystals with few anions or none in our tests, it missed measured formation enthalpies by 0.05 eV per atom and volumes by 1.5% on average. Its competing phases and elements may have used any of our builds. Put on one zero, their energies agreed within 0.13 meV per atom in nine of ten, but about one magnetic run in fifty ended in another state."}, "notes": ["A learned potential took the relaxation's first steps, and DFT finished it. No distortion of lower symmetry was looked for, except any that an order of spins or orbitals brings, so the crystal may be unstable against one.", "The hull is built from a list of measured and predicted phases of these elements, in the same method. Most of those were relaxed by a learned potential and then loosely by DFT, which in a few left the potential's cell as it was.", "In our tests the cohesive energies of 22 transition metals missed by 0.4 eV per atom on average, and a compound carries its elements' errors in proportion.", "The states at the Fermi level are averaged over about 0.1 eV.", "A label such as La1 counts that element's sites, in the structure's order.", "Our list of phases has no other structure of this formula, so none was compared.", "r²SCAN puts the magnetic metals Cr, Fe and Co too low in energy beside many of their compounds, so one that has been made can seem unstable, most of all where that element is among its competing phases. In our tests, the formation energies of CoSb, Co₂P, Zr₂Co, HfCo₂, FeGe, FeSi and Cr₃Si lay about 0.1 to 0.2 eV per atom above measured ones, but those of Pt's alloys with Cr or Fe (CrPt₃, FePt, FePt₃ and Fe₃Pt) lay about as far below."], "structure": {"cell": {"a": 6.702, "b": 8.438, "c": 6.7, "beta": 92.33}, "sites": [["La", "2m", 0.2864, 0, 0.677], ["La", "2n", 0.2915, 0.5, 0.6729], ["La", "4o", 0.215, 0.2435, 0.1684], ["Co", "1a", 0, 0, 0], ["Ni", "1b", 0, 0.5, 0], ["Ru", "2l", 0.5, 0.2501, 0.5]], "relaxed_in": "r²SCAN", "before_relaxation": {"source": "a calculated one from the Alexandria database", "space_group": "P2/m", "cell": {"a": 6.671, "b": 8.467, "c": 6.725, "beta": 91.32}, "sites": [["La", "2m", 0.2779, 0, 0.6771], ["La", "2n", 0.284, 0.5, 0.6731], ["La", "4o", 0.2236, 0.244, 0.1688], ["Co", "1a", 0, 0, 0], ["Ni", "1b", 0, 0.5, 0], ["Ru", "2l", 0.5, 0.2499, 0.5]]}}, "values": {"formation_energy_eV_per_atom": -0.177, "energy_above_hull_meV_per_atom": 60, "cohesive_energy_eV_per_atom": 4.63, "band_gap_eV": 0.0, "states_at_fermi_level_per_eV_per_atom": 0.71, "unenhanced_sommerfeld_coefficient_mJ_per_K2_per_mol_of_atoms": 1.67, "density_g_per_cm3": 6.28, "volume_Å3_per_atom": 31.55, "magnetic_order": "none", "dimensions_of_bonding": 3, "is_polar": false, "nearest_neighbours_Å": {"La–Co": 2.73, "La–Ni": 2.81, "La–Ru": 2.81}, "neighbours": {"La1": "2 Ru at 2.84 Å, 1 Co at 2.95 Å and 11 La at 3.79 to 4.22 Å", "La2": "2 Ru at 2.81 Å, 1 Ni at 2.99 Å and 7 La at 3.70 to 4.06 Å", "La3": "1 Co at 2.73 Å, 1 Ni at 2.81 Å, 1 Ru at 2.87 Å and 10 La at 3.59 to 4.20 Å", "Co": "6 La (4 at 2.73 and 2 at 2.95 Å) [octahedron, angles 82 to 98°]", "Ni": "6 La (4 at 2.81 and 2 at 2.99 Å) [octahedron, angles 79 to 101°]", "Ru": "6 La (2 at 2.81, 2 at 2.84 and 2 at 2.87 Å) [octahedron, angles 83 to 97°]"}, "lowest_mixture_of_other_formulas": [{"formula": "La4Ru", "space_group": "I4_1/amd", "share_of_atoms": 0.417, "formation_energy_eV_per_atom": -0.244, "structure_is_from": "Alexandria"}, {"formula": "La2Ru", "space_group": "Pnma", "share_of_atoms": 0.25, "formation_energy_eV_per_atom": -0.319, "structure_is_from": "OQMD"}, {"formula": "LaCo", "space_group": "P6_3/mmc", "share_of_atoms": 0.167, "formation_energy_eV_per_atom": -0.07, "structure_is_from": "our own calculations"}, {"formula": "LaNi", "space_group": "Cmcm", "share_of_atoms": 0.167, "formation_energy_eV_per_atom": -0.264, "structure_is_from": "the Materials Project"}], "energy_above_that_mixture_meV_per_atom": 60}, "notes_on_the_results": {"notes": ["The formation energy is relative to double hcp La, ferromagnetic fcc Co (lower in r²SCAN than its usual form), ferromagnetic fcc Ni and hcp Ru.", "No lower state came from starting with parallel or opposed spins."]}, "run_times": {"relaxation_and_ground_state": ["The learned potential PET-OMat, first guess at the structure, which DFT may not use (12 atoms): 16 s on 4 vCPUs (AMD EPYC).", "r²SCAN single point, 2 runs (12 atoms): 24 s (96 k-points, light settings) and 78 s (36 k-points, spin-polarised) on 4 vCPUs (AMD EPYC).", "r²SCAN single point, 10 runs: from 20 s to 53 s (both of those: 12 atoms, 96 k-points, spin-polarised, light settings) on 16 vCPUs (AMD EPYC), summing to 4.5 min.", "r²SCAN relaxation (12 atoms, 96 k-points, 6 steps): 29 s on 16 vCPUs (AMD EPYC).", "r²SCAN single point with band energies (12 atoms, 120 k-points, bands at 204 k-points): 28 s on 16 vCPUs (AMD EPYC).", "Together these used 95 vCPU-minutes."]}}